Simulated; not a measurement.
{"formula": "CdSc2S4", "space_group": "Fd-3m", "property": "relaxed structure and ground state", "method": {"name": "rVV10", "program": "VASP 6.6.1", "in_general": "The crystal is relaxed with density functional theory in VASP, a plane-wave PAW code, using rVV10, a nonlocal van der Waals functional, with spin. DFT starts from a learned potential's guess (PET-MAD or PET-OMat) where that lies near the starting structure, and from the starting structure too where the guess goes far. A few collinear magnetic orders are tried wherever a moment survives, and the relaxation keeps the starting symmetry unless such an order lowers it. All this is at 0 K, for perfectly ordered crystals, without zero-point energy, spin–orbit coupling or a Hubbard U. VASP gives the energies, forces and stresses, and our own optimiser moves the atoms and the cell, with the stress corrected for the finite cutoff."}, "values": {"volume_Å3_per_atom": 22.73, "density_g_per_cm3": 3.45, "formation_energy_eV_per_atom": -1.642, "band_gap_eV": 0.93, "least_direct_gap_eV": 0.93, "magnetic_order": "none"}, "structure": {"origin_choice": 2, "cell": {"a": 10.837}, "sites": [["Cd", "8a", 0.125, 0.125, 0.125], ["Sc", "16d", 0.5, 0.5, 0.5], ["S", "32e", 0.2606, 0.2606, 0.2606]], "relaxed_in": "rVV10", "starting_structure": "a calculated one from the Materials Project", "before_relaxation": {"space_group": "Fd-3m", "origin_choice": 2, "cell": {"a": 10.79}, "sites": [["Cd", "8a", 0.125, 0.125, 0.125], ["Sc", "16d", 0.5, 0.5, 0.5], ["S", "32e", 0.2603, 0.2603, 0.2603]]}}, "notes_on_the_results": {"notes": ["Relaxed CdSc₂S₄: space group Fd-3m, 14 atoms in the primitive cell, 22.73 Å³ per atom, 3.45 g/cm³", "Neighbours: Cd has 4 S at 2.55 Å [CdS₄ tetrahedron]. Sc has 6 S at 2.60 Å [ScS₆ octahedron, angles 85 to 95°]. S has 1 Cd at 2.55 Å and 3 Sc at 2.60 Å. The shortest Sc–Sc distance is 3.83 Å.", "Formation energy: −1.642 eV per atom, from hcp Cd (space group P6_3/mmc), hcp Sc (space group P6_3/mmc) and orthorhombic S₈ (space group Fddd).", "Magnetism: no moments survive from a start with parallel spins.", "Band gap (rVV10): 0.93 eV, direct, at Γ."]}, "run_times": {"this_calculation": ["VASP, rVV10 single point, 2 runs (14 atoms): 42 s (16 k-points, spin-polarised, light settings) and 88 s (4×4×4 k-mesh) on 16 vCPUs (AMD EPYC).", "The learned potential PET-OMat, finite-difference Hessian to precondition DFT's relaxation (14 atoms): 12 s on 4 vCPUs (AMD EPYC).", "VASP, rVV10 relaxation (14 atoms, 3×3×3 k-mesh, 3 steps): 2.5 min on 16 vCPUs (AMD EPYC).", "VASP, rVV10 single point with band energies (14 atoms, 4×4×4 k-mesh, bands at 34 k-points): 2.0 min on 16 vCPUs (AMD EPYC).", "Together these used 1.8 vCPU-hours."]}}